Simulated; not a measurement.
{"formula": "Na2LiCaCl5", "space_group": "Cmc2_1", "property": "refractive index and optical absorption", "method": {"name": "r²SCAN+rVV10 by independent particles, moved to HSE06's gap, without excitons, local fields, phonons or spin–orbit coupling", "program": "dft", "known_error": "In our tests on 54 crystals with direct gaps over 1.2 eV, it missed the refractive index measured below the gap by 3% on average, while Abbe numbers were about a quarter too high, and absorption near the edge was often only half the measured."}, "notes": ["The onsets rest on HSE06's gap, which is too narrow in such halides, and leave out excitons, which lower a real edge and so take back part of that error. In our tests on five, that gap lay from 1.5 eV under the measured edge of absorption to 0.3 above it.", "The remaining notes are on the crystal's structure and ground state.", "The gap of a halide in r²SCAN+rVV10 is typically 25 to 35% too narrow, by our tests."], "caution": "The crystal's structure or ground state is in some doubt; see the notes after the results.", "values": {"refractive_index_at_long_wavelengths": 1.64, "electronic_permittivity": 2.68, "refractive_index_at_589_nm": 1.66, "refractive_index_at_589_nm_by_polarisation": {"along a": 1.66, "along b": 1.66, "along c": 1.65}, "birefringence_at_long_wavelengths": 0.011, "birefringence_at_589_nm": 0.012, "abbe_number": 46, "onset_of_direct_absorption_at_1_per_μm_eV": 6.53, "onset_above_band_gap_eV": 0.09, "onset_of_direct_absorption_at_10_per_μm_eV": 7.19, "direct_absorption_at_589_nm_per_μm": 0, "efficiency_of_an_ideal_solar_cell_0.5_μm_thick_by_direct_absorption_percent": 0.0}, "structure": {"cell": {"a": 3.946, "b": 16.55, "c": 12.736}, "sites": [["Na", "4a", 0, 0.0816, 0], ["Na", "4a", 0, 0.1242, 0.3297], ["Li", "4a", 0, 0.4468, 0.2268], ["Ca", "4a", 0, 0.2154, 0.6221], ["Cl", "4a", 0, 0.0534, 0.6284], ["Cl", "4a", 0, 0.2993, 0.267], ["Cl", "4a", 0, 0.2761, 0.9755], ["Cl", "4a", 0, 0.3746, 0.6542], ["Cl", "4a", 0, 0.4958, 0.8897]], "relaxed_in": "r²SCAN+rVV10", "starting_structure": "a calculated one from the Alexandria database"}, "ground_state": {"method": "r²SCAN+rVV10", "program": "dft", "energy_above_hull_meV_per_atom": 49, "magnetic_order": "none"}, "notes_on_the_results": {"notes": ["Every transition is moved up by 0.71 eV, which makes the least direct gap 6.44 eV, as in HSE06. That is also its band gap.", "The transition across r²SCAN+rVV10's least direct gap, at Γ, is allowed: its Kane energy 2|p|²/m is 1.59 eV, as a mean over polarisations (0.00 along a, 0.00 along b and 4.8 along c). Another strong transition lies only 0.10 eV higher, and isn't counted.", "Some polarisation reaches 1 per μm at 6.47 eV, and at 6.62 eV all of them do, a spread of 0.15 eV. By axis, it is first reached at 6.62 eV along a, 6.54 eV along b and 6.47 eV along c.", "Up to 13 eV, the mean ε₂, smoothed by 0.1 eV, has a peak of 4.5 at 10.0 eV.", "The remaining notes are on the crystal's structure and ground state.", "The crystal's relaxation moved far from the starting structure."]}, "run_times": {"this_property": ["HSE06 single point with band energies (18 atoms, 20 k-points, bands at 4 k-points): 28 s on 16 vCPUs (Intel Xeon).", "r²SCAN+rVV10 single point with independent-particle optics (18 atoms, 81 k-points, 160 bands, k·p interpolation between the k-points): 65 s on 16 vCPUs (Intel Xeon).", "r²SCAN+rVV10 single point with independent-particle optics (18 atoms, 81 k-points, 1 k-point for the optics, 60 empty bands): 31 s on 16 vCPUs (Intel Xeon).", "Together these used 33 vCPU-minutes."]}}